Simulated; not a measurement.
{"step": "N2O* → N2* + O*", "face": "Cu(111)", "about": "Part of a network of reactions for the thermal atomic layer deposition of Cu on itself. The slab was cut from the crystal at rev-vdW-DF2's lattice (a = 3.608 Å), and is 6.2 Å thick, with its lowest 50% of atoms held. In rev-vdW-DF2's tests of this slab with Cl, CO and an adatom, a finer k-mesh than the energies' moved an energy of adsorption by up to 0.02 eV (1.4%), a wider cell (where the site was the same) by 0.03 eV (2.2%), and more held layers by 0.04 eV (3.0%), where the percentages are of those energies' mean size.", "method": "Plane-wave PAW DFT in our DFT code. rev-vdW-DF2 made the structures and vibrations, from starts that learned potentials proposed, and r²SCAN+rVV10, optB88-vdW and RPBE are single points on those structures. optB88-vdW is close kin to rev-vdW-DF2, so their agreement shows little, and RPBE has no dispersion, so it binds large fragments too weakly. A star marks what is adsorbed. Each fragment is alone in its cell on a clean face, where a film that grows is crowded and rough. Energies are electronic, with no zero-point energy unless they say so. The slab is Cu64, with its lowest 32 atoms held, in a cell of 0.90 nm² by 22.5 Å, with a dipole correction. Its k-mesh is 2×2 shifted for structures and 4×4 shifted for energies, which are extrapolated from a Gaussian smearing of 0.2 eV. Each energy had a search for lower electronic states. rev-vdW-DF2's also tested for a magnet, and the other methods have spin only where it found one. Wavenumbers are with the slab held still, so by the reduced mass the stretch of a bond to one of its atoms is too low, by up to about half where that atom is much the lighter. Reactants and products are each at their lowest found, and apart, from runs that aren't among those timed here. For a metal complex that any cycle doses, a whole silane, H2, O2, O3 and N2O, that is only among the forms in which it lands from the gas. Free molecules and solids were relaxed in rev-vdW-DF2 too, in cells and meshes of their own, and each method has one cutoff for them and the slab. Atoms count as bonded within 1.22 times the sum of their covalent radii plus 0.1 Å, and hollows of different stacking aren't told apart.", "search": "The learned potential PET-MAD began 18 scans and 40 guesses with the bonds half made, and refined the lowest, which it also tried at 24 other places. Another learned potential climbed from 32 copies of the lowest tops. DFT tried 3 of the lowest paths, and a lower one may exist. Moves between sites and conformers are taken to be faster than the step. One calculator jumped between all these structures, which is the likely cause of any warning on its trajectory's energy.", "known_errors": ["Against 15 barriers of small molecules on Ru, Rh, Ir and NiAl, derived from measurements (three are those of functionals that match molecular beams, one of them RPBE), the mean absolute error was 0.41 eV (46% of the mean size) in rev-vdW-DF2, 0.50 (55%) in r²SCAN+rVV10, 0.35 (39%) in optB88-vdW and 0.16 (18%) in RPBE. On average rev-vdW-DF2 put the 7 from the gas 0.56 eV (77%) too low, the 5 splittings on the surface 0.29 eV (31%) too low and the 3 recombinations 0.28 eV (22%) too high. In rev-vdW-DF2, 29 differences between them of over 0.2 eV (0.87 on average) were 58% off, and 86% had the right sign. So rev-vdW-DF2 missed our pass mark (0.2 eV and 25%, with differences under 50% off and 85% right in sign). RPBE met it. Trends between faces are barely tested. No measured case had a halogen, a precursor or a large ligand, or was on Mo or a silicide.", "A random 162 steps were searched again on PET-MAD alone, about three times as hard and from another seed. In rev-vdW-DF2 its top was over 0.1 eV lower (about 14% of a typical barrier) in 24, and that much higher in 11. Only 10 of the lower ones were converged saddles that lead to the products, and those were at most 0.5 eV lower.", "As a test of the program alone, VASP made r²SCAN+rVV10 single points on the same structures for 1099 steps of smaller fragments without spin. Its barriers differed from our DFT code's by a mean 0.004 eV (0.6% of their mean size), and by at most 0.03."], "outcome": "The top is a saddle that was converged on DFT's forces, with a negative curvature along its mode. DFT relaxations from its two sides gave the structures before and after it. Those could stop at 0.05 eV/Å, so either may be a shelf and no true minimum. The saddle's mode hardly changes the reacting N–O distance, so it's mainly another motion, such as a turn, a slide or an approach to the slab.", "top_above_the_reactants_eV": {"rev-vdW-DF2": 0.28, "r²SCAN+rVV10": 0.14, "optB88-vdW": 0.26, "RPBE": 0.76, "range": "0.62 eV, 172% of their mean size (0.14 eV without RPBE)"}, "top_above_the_free_molecule_eV": {"rev-vdW-DF2": 0.13, "r²SCAN+rVV10": -0.09, "optB88-vdW": 0.06, "RPBE": 0.86, "range": "0.95 eV, 333% of their mean size (0.22 eV without RPBE)", "signs": "differ"}, "reaction_energy_eV": {"rev-vdW-DF2": -1.95, "r²SCAN+rVV10": -2.28, "optB88-vdW": -2.05, "RPBE": -1.7, "range": "0.58 eV, 29% of their mean size (0.33 eV without RPBE)", "signs": "agree"}, "rates": {"about": "By transition-state theory, at kT/h over the highest in free energy of the top and the two sides, with no tunnelling, diffusion or count of equivalent paths. Where two fragments meet, a constant is per site, and is to be multiplied by both coverages. The adsorbate's atoms vibrate harmonically on a rigid slab, with imaginary modes and those under 50 cm⁻¹ raised to that, which understates the entropy of what is loosely bound.", "°C": [200, 300, 400], "forward": {"rev-vdW-DF2_zero_point_change_to_the_top_eV": -0.05, "rev-vdW-DF2_prefactor_over_the_top_at_300_°C_per_s": "5.1e+10", "log10_rate_constant_per_s": {"rev-vdW-DF2": [8.3, 8.7, 9.0], "r²SCAN+rVV10": [9.8, 10.0, 10.1], "optB88-vdW": [8.5, 8.9, 9.2], "RPBE": [3.1, 4.5, 5.4], "range": [6.7, 5.5, 4.7], "range_without_RPBE": [1.5, 1.3, 1.1]}}, "backward": {"rev-vdW-DF2_zero_point_change_to_the_top_eV": 0.02, "rev-vdW-DF2_prefactor_over_the_top_at_300_°C_per_s": "2.3e+10", "log10_rate_constant_per_s": {"rev-vdW-DF2": [-13.5, -9.4, -6.5], "r²SCAN+rVV10": [-15.5, -11.1, -7.9], "optB88-vdW": [-14.4, -10.1, -7.1], "RPBE": [-16.0, -11.4, -8.3], "range": [2.5, 2.0, 1.8], "range_without_RPBE": [2.0, 1.7, 1.4]}}, "from_the_gas": {"about": "Of an ideal gas that is trapped at every collision, and then either leaves or takes this step, on 15 sites a nm².", "collisions_per_site_and_s_at_10_Pa": [12000.0, 11000.0, 10000.0], "log10_chance_per_collision": {"rev-vdW-DF2": [-4.5, -4.2, -4.0], "r²SCAN+rVV10": [-2.2, -2.3, -2.4], "optB88-vdW": [-3.8, -3.6, -3.5], "RPBE": [-12.3, -10.6, -9.4], "range": [10.1, 8.3, 7.0], "range_without_RPBE": [2.3, 1.9, 1.6]}}}, "in_rev-vdW-DF2": {"apart": {"N2O*": "no bond to the slab", "N2*": "no bond to the slab", "O*": "O to 3 Cu"}, "along_the_path": {"before": {"eV_against_the_top_on_the_structures_mesh": -0.09, "parting_N2–O3_Å": 1.26, "bonded": "N to 1 Cu; O to 1 Cu"}, "top": {"eV_against_the_top_on_the_structures_mesh": 0.0, "parting_N2–O3_Å": 1.31, "bonded": "N to 1 Cu; O to 1 Cu"}, "after": {"eV_against_the_top_on_the_structures_mesh": -2.14, "parting_N2–O3_Å": 3.56, "bonded": "N to 1 Cu; O to 3 Cu"}}, "at_the_top": {"bonds_to_the_slab_Å": {"N1–Cu(s)": [2.0], "O3–Cu(s)": [2.12]}, "own_bonds_Å": {"N1–N2": 1.19, "N2–O3": 1.31}, "bader_charge_e": -0.67, "bader_charges_e": {"N1": -0.25, "N2": 0.17, "O3": -0.59}, "work_function_eV": {"clean": 5.02, "with_it": 5.46}, "d_band_centre_of_the_bonded_atoms_when_clean_eV": -2.44, "largest_move_of_a_slab_atom_Å": 0.11, "wavenumbers_cm-1": "86i 86 104 163 275 361 563 857 1670", "structure_Å": "N1 0.00 0.00 2.07; N2 -0.89 -0.65 2.50; O3 -1.83 -1.34 1.88; Cu(s) 0.15 0.11 0.07; Cu(s) -1.23 -2.18 0.04"}}, "run_times": ["a search for a fragment's poses with the learned potential PET-MAD (67 atoms): 764 s on 16 vCPUs (Intel Xeon).", "a search for a step's saddles with the learned potential PET-MAD (67 atoms): 2,818 s on 16 vCPUs (Intel Xeon).", "rev-vdW-DF2 search for a saddle and its ends in our DFT code, with the learned potential PET-MAD choosing the steps (67 atoms): 896 s on 16 vCPUs (AMD EPYC).", "rev-vdW-DF2 relaxation of a slab in our DFT code (64 atoms): 33 s on 16 vCPUs (AMD EPYC).", "rev-vdW-DF2 single point on a slab in our DFT code, with a search for lower electronic states, 3 runs (64 to 67 atoms): 61 to 718 s each on 16 vCPUs (AMD EPYC, Intel Xeon).", "r²SCAN+rVV10 single point on a slab in our DFT code, with a search for lower electronic states, 2 runs (64 to 67 atoms): 156 to 206 s each on 16 vCPUs (AMD EPYC, Intel Xeon).", "optB88-vdW single point on a slab in our DFT code, with a search for lower electronic states, 2 runs (64 to 67 atoms): 51 to 93 s each on 16 vCPUs (AMD EPYC).", "RPBE single point on a slab in our DFT code, with a search for lower electronic states, 2 runs (64 to 67 atoms): 42 to 56 s each on 16 vCPUs (AMD EPYC, Intel Xeon).", "searches for saddles and their ends with a learned potential, and not DFT (67 atoms): 25 s on one shared H100.", "rev-vdW-DF2 force constants of an adsorbate by finite differences in our DFT code (67 atoms): 294 s on 16 vCPUs (AMD EPYC)."]}